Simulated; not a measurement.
{"formula": "Ag2Se", "space_group": "Cmcm", "property": "spin–orbit splittings at the band edges", "method": {"name": "r²SCAN with spin–orbit coupling", "program": "dft", "known_error": "In our tests on 11 semiconductors with no atom heavier than tellurium, r²SCAN's split-off energies were typically 5% under the measured ones (in Carrier and Wei, arXiv:cond-mat/0403409), while its gaps are usually too narrow, and its spin splittings have had only one test against measurement (Sakano et al., arXiv:1205.3005)."}, "notes": ["The bands, and so the gap, were made self-consistent with spin–orbit coupling, with no atom moved.", "The crystal has an inversion, which with time reversal keeps every level twofold, so no band's spins are split.", "Coordinates of k are in the reciprocal axes of the conventional cell.", "The remaining notes are on the crystal's structure and ground state.", "A crystal with this formula and space group has been made, but this one began from another, predicted structure, and needn't have the same arrangement of atoms.", "r²SCAN puts Cu's and Ag's filled d levels too high, so such a compound's gap is typically 0.6 to 1.1 eV too narrow, and can close."], "values": {"r²SCAN_gap_without_the_coupling_eV": 0.9, "r²SCAN_gap_with_the_coupling_eV": 0.9, "valence_top_at": "Γ", "conduction_bottom_at": "near k = (0, 0.12, 0)", "valence_spin_splitting_meV": 0, "valence_spin_splitting_coefficient_α_eV_Å": 0, "conduction_spin_splitting_meV": 0, "conduction_spin_splitting_coefficient_α_eV_Å": 0}, "measured": ["Measured on Ag2Se (P212121): band gap 0.2 eV (polycrystal).", "Measured on Ag2Se (β): band gap 0.07 eV.", "Measured on Ag2Se (P212121): band gap 0.08 eV (293 K)."], "structure": {"cell": {"a": 4.706, "b": 7.779, "c": 7.507}, "sites": [["Ag", "4a", 0, 0, 0], ["Ag", "4c", 0, 0.4323, 0.25], ["Se", "4c", 0, 0.783, 0.25]], "relaxed_in": "r²SCAN", "starting_structure": "a calculated one from the Open Quantum Materials Database"}, "ground_state": {"method": "r²SCAN", "program": "dft", "energy_above_hull_meV_per_atom": 18, "magnetic_order": "none"}, "notes_on_the_results": {"notes": ["Without the coupling, neither edge is a threefold level that lies clear of the other bands, so no split-off energy is given.", "The remaining notes are on the crystal's structure and ground state.", "The crystal lies 18 meV per atom above another structure of this formula, a measured one (COD 2230972) in space group P2_12_12_1."]}, "run_times": {"this_property": ["r²SCAN+SOC single point with band energies (6 atoms, 75 k-points, with a search for the band edges over many further k-points): 5 s on 16 vCPUs (Intel Xeon)."]}}